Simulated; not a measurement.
{"formula": "YAl3(BO3)4", "space_group": "R32", "property": "relaxed structure and ground state", "method": {"name": "PBEsol", "program": "dft", "in_general": "The crystal is relaxed with density functional theory in a plane-wave PAW code, using PBEsol, a GGA functional, with spin. DFT starts from a learned potential's guess (PET-MAD or PET-OMat) where that lies near the starting structure, and from the starting structure too where the guess goes far. A few collinear magnetic orders are tried wherever a moment survives, and the relaxation keeps the starting symmetry unless such an order lowers it. All this is at 0 K, for perfectly ordered crystals, without zero-point energy, spin–orbit coupling, a Hubbard U or long-range dispersion forces."}, "structure": {"cell": {"a": 9.3, "c": 7.209}, "sites": [["Y", "3a", 0, 0, 0], ["Al", "9d", 0.4446, 0, 0], ["B", "3b", 0, 0, 0.5], ["B", "9e", 0.5566, 0, 0.5], ["O", "9e", 0.1489, 0, 0.5], ["O", "9e", 0.4081, 0, 0.5], ["O", "18f", 0.0329, 0.8167, 0.1874]], "relaxed_in": "PBEsol", "starting_structure": "a calculated one from the Materials Project", "before_relaxation": {"space_group": "R32", "cell": {"a": 9.365, "c": 7.312}, "sites": [["Y", "3a", 0, 0, 0], ["Al", "9d", 0.4448, 0, 0], ["B", "3b", 0, 0, 0.5], ["B", "9e", 0.5565, 0, 0.5], ["O", "9e", 0.1486, 0, 0.5], ["O", "9e", 0.4082, 0, 0.5], ["O", "18f", 0.0324, 0.8159, 0.1882]]}}, "values": {"volume_Å3_per_atom": 9.0, "density_g_per_cm3": 3.74, "formation_energy_eV_per_atom": -2.902, "band_gap_eV": 5.41, "least_direct_gap_eV": 5.48, "magnetic_order": "none"}, "notes_on_the_results": {"notes": ["Relaxed YAl₃(BO₃)₄: space group R32, 20 atoms in the primitive cell, 9.00 Å³ per atom, 3.74 g/cm³", "Neighbours: Y has 6 O at 2.31 Å [distorted YO₆ trigonal prism; 6 more O at 3.06 Å]. Al has 6 O (2 at 1.86, 2 at 1.92 and 2 at 1.93 Å) [AlO₆ octahedron, angles 78 to 99°]. B1 and B2 have 3 O at 1.37 to 1.38 Å. O1 and O2 have 1 B at 1.38 Å and 2 Al at 1.92 to 1.93 Å. O3 has 1 B at 1.37 Å, 1 Al at 1.86 Å (B–O–Al 133°) and 1 Y at 2.31 Å. The shortest Al–Al distance is 3.00 Å and Y–Al 3.64 Å.", "Formation energy: −2.902 eV per atom, from hcp Y (space group P6_3/mmc), fcc Al (space group Fm-3m), α-rhombohedral B (space group R-3m) and O₂ molecules.", "Magnetism: no moments survive from a start with parallel spins.", "Band gap (PBEsol): 5.41 eV, indirect, from the zone-boundary point k = (0, 1, 0.5) to a point near k = (0.03, 0, 0.58). The least direct gap is 5.48 eV, at a point near k = (0.14, 0, 0.57). Here k is in the reciprocal axes of the conventional cell."]}, "run_times": {"this_calculation": ["PBEsol single point, 2 runs (20 atoms): 7 s (208 k-points) and 10 s (4×4×4 k-mesh, spin-polarised) on 4 vCPUs (AMD EPYC).", "PBEsol relaxation (20 atoms, 4×4×4 k-mesh, 6 steps): 31 s on 4 vCPUs (Intel Xeon).", "PBEsol single point with band energies, 3 runs (20 atoms, 4×4×4 k-mesh): from 8 s (bands at 12 k-points) to 14 s (bands at 64 k-points) on 4 vCPUs (AMD EPYC), summing to 34 s.", "Together these used 5.5 vCPU-minutes."]}}